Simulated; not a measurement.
{"property": "core-level binding energies and their shifts (XPS)", "surface": "bare GaN(10-10)", "species": "InMe3 (trimethylindium), adsorbed whole. Its In is bonded to 1 N of the surface.", "structure_from": "r²SCAN+rVV10 in our DFT code relaxed it, after a search with a learned potential. It's the lowest structure found in which the adsorbate stays whole, but the search also met a lower product of a reaction. In that functional it lies at -1.82 eV from the clean slab and the free adsorbate.", "series": ["Core levels after adsorption of the compounds MMe3 on bare GaN(10-10), changing the central atom M", "Core levels after adsorption of InMe3 on the bare nonpolar faces of hexagonal semiconductors, changing the compound", "Core levels after adsorption of InMe3 on GaN(10-10), changing how the surface is ended"], "slab": "The slab was cut from the bulk crystal, with 4 bilayers and a bare, relaxed back. The lowest 2 are held. Here its cell has 48 Ga, 48 N, In, 3 C and 9 H in all, on 0.99 nm², which makes 1.01 of the added species per nm².", "definition": "A binding energy is the energy that takes one electron out of that atom's core shell, with the other electrons relaxed and the nuclei held, as in the main line of an X-ray photoelectron spectrum (XPS). It counts from the clean face's vacuum level, with the substrate's own lines held where they are on the clean face, as spectra are aligned in practice. A measured spectrum counts from the sample's Fermi level, and so lies several eV lower, so it's the distances between the lines here, the substrate's included, that compare with one. A shift is this line less the other, so that a positive one is a higher binding energy. Its initial-state part is the change in the depth of the shell's Kohn–Sham level without a hole, and its final-state part is the rest, which is negative where the hole is better screened. Satellites, multiplets and vibrations are left out.", "method": "Plane-wave PAW DFT in VASP 6.6.1, in r²SCAN, HSE06 and PBEsol, all on that one structure, with a cutoff of 450 eV, real-space projectors, Gaussian smearing of 0.05 eV, the Γ point, and the Coulomb kernel cut off across the vacuum. The PAW files are Ga_d, N_GW, In_d, C and H. Each energy is the difference of two self-consistent total energies, with and without the hole (ΔSCF). The hole is spherical and has no spin, and the rest of the core is frozen. The runs have no spin. The electron leaves the slab. Our own classical correction turns the thin slab, with a hole in every cell, into a thick solid with one hole. It treats the hole as a charge in a layered dielectric (after Komsa and Pasquarello, Phys. Rev. Lett. 110, 095505, 2013), whose permittivity is the slab's own answer to a field in r²SCAN. With a hole the bands' fillings are held, with few or no empty bands, so VASP's warnings of too few bands and of their order are expected. The energy is minimised until a step gains under 3 meV, or for at most 16 steps (twice, if those still gain over 30), in PBEsol from the ground state's orbitals, and then in each other functional from the last one's. That aims at the state which grows out of the ground state, though where the hole pulls an empty level down, electrons can drift into it. Charges are Bader's, from critic2, and count the hole's own. They're only a rough guide to a shift, since a hole makes its atom's basin swell, and the border between two atoms of one element moves easily. So a species' gain of Bader electrons overstates what the hole draws from the slab, most of all where its atom is bonded to the surface. A bond here is a distance within about 0.4 Å of the sum of two covalent radii.", "scale": "The calculation gives only differences, so each functional is made to match one measured line of each element, which no shift depends on: In 3d5/2 at 443.9 eV from the Fermi level in indium (as given by the X-Ray Data Booklet), with HSE06 made to match r²SCAN on InMe3 gas instead; C 1s at 290.84 eV in CH4 gas (as given by Wang and Chong, 2025); N 1s at 405.52 eV in NH3 gas (as given by Jana and Herbert, 2023); Ga 2p3/2 at 1116.4 eV from the Fermi level in gallium (as given by the X-Ray Data Booklet), with HSE06 made to match r²SCAN on GaMe3 gas instead. ", "known_errors": "Our lab check was on OH, water and small molecules on oxides, half of them on TiO₂. r²SCAN missed 14 measured shifts between two lines of one element in one sample by 0.30 eV on average, or 11% of their mean size (HSE06 by 0.31 eV and PBEsol by 0.29 eV), and by 1.1 at most, and had the right sign in 14 of the 14 of 0.2 eV or more. It missed 4 distances between lines of unlike elements by 0.34 eV on average, or 0.16% (HSE06 by 0.26 eV and PBEsol by 0.53 eV), and by 0.5 at most. That met our own marks. It had no case like this one, with such a species on this sort of substrate, so these values' errors may be larger. The scale of In and Ga is set in a metallic crystal, and carries over to other materials less well. On such scales r²SCAN's binding energies of gases were off from measurements by -0.1 to +0.1 eV for Sn, -1.2 to -0.3 eV for Ti, -1.1 to -0.3 eV for Cr, +0.3 to +0.4 eV for Fe and +0.2 to +0.9 eV for Co (at most 0.3%), and no other element was tested. A distance between such a line and another element's has that error too, and shifts between like compounds should be surer. On the molecules by which we chose the PAW files, r²SCAN's shifts differed on average from those of all-electron PySCF, whose whole core relaxes, by 0.04 eV for In (2%; 3 molecules; 0.08 eV in the final-state part alone), 0.05 eV for C (1%; 10 molecules; 0.03 eV in the final-state part alone), 0.04 eV for N (1%; 8 molecules; 0.02 eV in the final-state part alone) and 0.04 eV for Ga (2%; 4 molecules; 0.29 eV in the final-state part alone). In tests on a few insulators and semiconductors, a line moved by 0.03 eV on average and 0.16 at most with the holes twice as far apart, at the same coverage (21 holes, in PBEsol); by 0.03 eV on average and 0.10 at most with a thicker slab (9 holes, in PBEsol); by 0.01 eV on average and 0.08 at most with a finer k-mesh (15 holes, in PBEsol); by 0.03 eV on average and 0.13 at most with a cutoff of 600 eV and exact projectors (9 holes, in r²SCAN). Between our thin slabs of one compound, the distance of the substrate's own lines from each other varies by up to about 0.4 eV (0.7 in SrTiO₃). No shift of a surface species from a free molecule was checked against measurements, and such a one also has the error of the face's vacuum level. The lines are for this coverage, and include the field of the species in the other cells. In three PBEsol tests outside metals, a quarter of the coverage moved a line by 0.14 to 0.37 eV, or 14 to 27% of the species' change to the vacuum level. A line also depends on its structure: bonds 0.02 Å shorter moved one molecule's Hf 4f by 0.22 eV.", "substrate": {"about": "Its own lines are of a hole on one atom near the clean slab's middle, which is only 5 Å under its outermost atoms, moved by their initial-state shifts to the mean of that element's atoms there.", "binding_energy_eV": {"Ga 2p3/2": {"r²SCAN": 1121.56, "HSE06": 1121.52, "PBEsol": 1121.49}, "N 1s": {"r²SCAN": 401.79, "HSE06": 401.79, "PBEsol": 402.08}}, "electronic_permittivity_in_the_slab's_middle_in_r²SCAN": 6.0, "change_of_the_vacuum_level_from_the_clean_face's_in_r²SCAN_eV": -0.03}, "lines": [{"line": "In 3d5/2", "atom": "In1", "which_is": "In in InMe3, bonded to 3 C, and to N of the surface", "atoms_like_it_with_itself": 1, "bond_lengths_ang": {"C": [2.17, 2.24, 2.24], "surface N": [2.32]}, "height_over_the_clean_face's_outermost_heavy_atom_ang": 2.1, "binding_energy_eV": {"r²SCAN": 448.66, "HSE06": 448.6, "PBEsol": 448.66}, "shifts": [{"from": "free InMe3's In bonded to 3 C", "eV": {"r²SCAN": -1.84, "HSE06": -1.89, "PBEsol": -1.84}, "initial-state_part_in_r²SCAN_eV": -0.18, "final-state_part_in_r²SCAN_eV": -1.66}], "in_r²SCAN": {"bader_charge_without_and_with_the_hole_e": [1.26, 1.59], "species'_gain_of_bader_electrons_with_the_hole": 0.25, "correction_for_the_hole's_images_already_included_eV": 3.53}}, {"line": "C 1s", "atom": "C2", "which_is": "C in InMe3, bonded to 3 H and In", "atoms_like_it_with_itself": 1, "bond_lengths_ang": {"H": [1.09, 1.09, 1.09], "In": [2.17]}, "height_over_the_clean_face's_outermost_heavy_atom_ang": 3.3, "binding_energy_eV": {"r²SCAN": 288.25, "HSE06": 288.26, "PBEsol": 288.36}, "shifts": [{"from": "free InMe3's C bonded to 3 H and In", "eV": {"r²SCAN": -1.1, "HSE06": -1.13, "PBEsol": -1.11}, "initial-state_part_in_r²SCAN_eV": 0.17, "final-state_part_in_r²SCAN_eV": -1.27}], "in_r²SCAN": {"bader_charge_without_and_with_the_hole_e": [-0.41, -1.21], "species'_gain_of_bader_electrons_with_the_hole": 0.17, "correction_for_the_hole's_images_already_included_eV": 3.77}}, {"line": "C 1s", "atom": "C3", "which_is": "C in InMe3, bonded to 3 H and In", "atoms_like_it_with_itself": 2, "bond_lengths_ang": {"H": [1.09, 1.1, 1.1], "In": [2.24]}, "height_over_the_clean_face's_outermost_heavy_atom_ang": 2.2, "binding_energy_eV": {"r²SCAN": 288.16, "HSE06": 288.17, "PBEsol": 288.26}, "shifts": [{"from": "free InMe3's C bonded to 3 H and In", "eV": {"r²SCAN": -1.19, "HSE06": -1.21, "PBEsol": -1.22}, "initial-state_part_in_r²SCAN_eV": 0.54, "final-state_part_in_r²SCAN_eV": -1.73}], "in_r²SCAN": {"bader_charge_without_and_with_the_hole_e": [-0.44, -1.24], "species'_gain_of_bader_electrons_with_the_hole": 0.19, "correction_for_the_hole's_images_already_included_eV": 3.51}}, {"line": "N 1s", "atom": "N4", "which_is": "surface N bonded to 3 Ga, and to In of the species", "atoms_like_it_with_itself": 1, "bond_lengths_ang": {"Ga": [1.85, 1.93, 1.93], "species In": [2.32]}, "height_over_the_clean_face's_outermost_heavy_atom_ang": 0.0, "binding_energy_eV": {"r²SCAN": 401.6, "HSE06": 401.63, "PBEsol": 401.89}, "shifts": [{"from": "the substrate's own line", "eV": {"r²SCAN": -0.19, "HSE06": -0.16, "PBEsol": -0.19}, "initial-state_part_in_r²SCAN_eV": -0.19, "final-state_part_in_r²SCAN_eV": 0.0}], "in_r²SCAN": {"bader_charge_without_and_with_the_hole_e": [-1.57, -1.32], "correction_for_the_hole's_images_already_included_eV": 3.21}}], "agreement_of_the_functionals": {"shifts_whose_sign_they_agree_on": 4, "shifts_whose_sign_they_disagree_on": 0, "their_mean_span": "0.04 eV, or 3% of the shifts' mean size"}, "clean_face's_top_atoms'_binding_energies_in_r²SCAN_eV": ["N bonded to 3 Ga, 0.0 Å deep: 400.98", "N bonded to 4 Ga, 0.9 Å deep: 402.21"], "structure": {"about": "In Å, with z along the outward normal. The atoms with lines are numbered, and the rest of the species and the slab's nearest atoms follow.", "cell_ang": [[10.845, 0.0, 0.0], [-4.937, 9.095, 0.0], [0.0, 0.0, 24.0]], "atoms": ["In1 0.00 0.00 0.00", "C2 0.89 -1.62 1.13", "C3 -2.23 0.24 0.04", "N4 0.46 -0.83 -2.11", "C 1.00 2.01 0.04", "H 1.33 2.20 1.07", "H 0.36 2.84 -0.24", "H 1.91 1.91 -0.58", "H 1.95 -1.71 0.87", "H 0.39 -2.56 0.89", "H 0.83 -1.48 2.21", "H -2.59 0.07 1.06", "H -2.57 1.24 -0.24", "H -2.64 -0.56 -0.59", "Ga 1.34 -2.44 -2.37", "Ga -1.24 -1.08 -3.00", "Ga 1.60 0.46 -2.99", "Ga 6.96 0.58 -2.30", "Ga -4.26 -5.51 -2.30", "N -2.29 -2.39 -2.16", "N 3.27 0.63 -2.16", "Ga -7.03 -7.01 -2.37", "N -8.04 -8.46 -3.07", "N -5.25 -6.95 -3.07", "N 6.07 2.16 -2.13", "N -5.10 -3.90 -2.13", "N -7.89 -5.43 -2.14", "N -0.90 -1.62 -4.88", "N 1.87 -0.12 -4.88", "N 0.34 -3.91 -3.01", "N 3.11 -2.40 -3.01", "N 5.94 -0.88 -3.00", "N -2.48 -5.45 -3.00", "Ga -4.00 -2.61 -2.93", "Ga 4.39 1.95 -2.93"]}, "run_times": ["the ground state of a slab in VASP, in PBEsol and then r²SCAN and then HSE06, with its answer to a field (109 atoms): 1,421 s on 16 vCPUs (Intel Xeon).", "a core hole of a slab in VASP, in PBEsol and then r²SCAN and then HSE06, 4 runs (109 atoms): 1,203 to 1,441 s each on 16 vCPUs (AMD EPYC, Intel Xeon)."]}